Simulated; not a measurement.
{"title": "Electromigration: the electrons' wind on dissolved Sn as it jumps into a vacancy of Ta", "method": "Plane-wave PAW DFT, at 570 eV with a Fermi–Dirac smearing of 0.1 eV and no spin–orbit coupling, in a cell of 64 sites at the cold lattice. r²SCAN relaxed this named jump's ends, from shaken starts, and its path, by a nudged elastic band of five images, and searched its start and top for lower electronic states. Other routes through the crystal weren't searched here. On a spline through that band, and with no further relaxation, 9 images (half of them by symmetry) gave self-consistent Hamiltonians on 5×5×5 k-points, which the program projected on s, p and d orbitals on 2×2×2. The highest energy is that of a parabola through the top three. The wind is from our own script, and not from that program. It sets each Hamiltonian into the infinite crystal, solves for the scattered waves at the Fermi level (broadened by 0.06 eV) to all orders, fills them as a current would with one relaxation time for all, and sums their work on the atom and its yielding neighbours. Between images it interpolates the Hamiltonians by a cubic, and takes more points of that wherever the force peaks. PBEsol, RPBE and LAK take the same path, scaled to each one's own volume of the crystal, and start from the same spin state. This is a jump in the bulk, whereas atoms in a thin line mostly move along its boundaries and faces. LAK's energies aren't given.", "our tests": "From cells of 64 sites to ones of 108 or 125, r²SCAN's K changed by 1 to 11% for the own atoms of Al, Cu and Mo, by 9 µΩ·cm (over half of a value near zero) for Rh's, and by 40% for Ni in NiAl. From about 100 sites to twice as many, it changed by 7% for that jump and by 4% for one of Al in CuAl2. Twice as many images changed it by 2% or less for Mn in Cu and Nb in Al3Nb, by 3 and 12 µΩ·cm (17% and nearly all, of values near zero) for Ir in IrAl and Rh in RhSi, and by 6 to 48% for Co in Cu, Rh, Ir, W and Co2Si, whose electronic state seems to switch on the way. A band of 11 images changed it by at most 5% in five crooked jumps, and twice the broadening raised Mo's by 11%. On unrelaxed jumps in PBEsol, a rough second route through the program's own linear response gave the force at the top within about 15% in Cu and Al and 35% in Mo. The single relaxation time is untested, and matters most where electrons and holes nearly cancel.", "lab check": "This method missed its lab check. Against 14 firmly measured effective charges times resistivities, nearly all in noble or simple metals, the main method had the wrong sign in 1 (sodium, whose cold cell distorted), and erred by a factor of 1.7 on average, with a wrong sign counted as tenfold. Against 14 less certain ones it had the wrong sign in 4, and the factor was 3.3. In transition metals its sign was wrong in 3 of 4. Most measurements include the direct force, and laboratories differ severalfold. We found none for Ru, Mo, Rh, Ir, W or a compound.", "host": {"formula": "Ta", "structure": "bcc", "space group": "Im-3m (229)", "a, b and c in r²SCAN, Å": [3.305, 3.305, 3.305]}, "jump": {"sites": "from the Ta site to another", "length, Å": 2.86, "in units of a, b and c": [0.5, 0.5, 0.5]}, "result": {"about": "K is the current's work over the whole jump, divided by the jump's length, the charge e and the current density. It's negative where the atom is pushed along the electrons' flow, towards the anode, and K over the metal's resistivity is the wind's part of this jump's effective charge Z*. The field's direct force isn't in it. An element's measured Z* combines all the jumps that carry it through the crystal, and a solute's also has the flow of vacancies around it.", "the wind's coefficient K, in µΩ·cm, for a current along the jump": {"r²SCAN": 98, "PBEsol": 103, "RPBE": 103, "LAK": 82}, "K with the Fermi level 0.05 eV lower and higher, in r²SCAN": [96, 101], "direction": "As calculated, with the current along the jump, the wind pushes it against the electrons' flow in each method, and their range is 22% of their mean. K's real sign may be the opposite, since this method often had the wrong sign against the few, uncertain measurements in transition metals.", "the size of its mean force at 10 MA/cm², in r²SCAN, eV/µm": 0.098, "the highest energy over the start, with no current, eV": {"r²SCAN": 0.79, "PBEsol": 0.68, "RPBE": 0.6}, "rates": {"about": "The common logarithm of (kT/h) exp(−E/kT), per second, for this jump once the vacancy is there, with the highest energy as E. The prefactor is assumed, so it may be a power of ten or two off. In our tests, larger cells changed such barriers by up to 7%, or by up to about 2.5 powers of ten at 105 °C.", "105 °C": {"r²SCAN": 2.4, "PBEsol": 3.8, "RPBE": 4.9}, "400 °C": {"r²SCAN": 7.2, "PBEsol": 8.1, "RPBE": 8.7}}}, "along the path, in r²SCAN": {"the atom's progress along the jump at each image, Å": [0.08, 0.38, 0.71, 1.07, 1.43, 1.79, 2.15, 2.48, 2.79], "energy at each image, eV": [0.0, 0.15, 0.44, 0.7, 0.79, 0.7, 0.44, 0.15, 0.0], "K in each stretch between images, µΩ·cm": [162, 137, 83, 45, 45, 83, 137, 162], "its nearest atoms in r²SCAN, Å": {"at the start": ["3 Ta at 2.93", "3 Ta at 2.94", "1 Ta at 3.06", "3 Ta at 3.20", "3 Ta at 3.36"], "at the top": ["6 Ta at 2.84"]}, "the whole defect's resistivity, µΩ·cm per at.%": {"by our script, with Ziman's formula, along the jump": {"at the start": 10.6, "at the middle image": 9.69}, "at the start, as a mean over directions": {"by that formula": 10.9, "by the program's own solver, in r²SCAN": 10.7}}}, "series": ["The electrons' wind on dissolved Sn in conductors for wiring", "The electrons' wind on atoms that jump 2.86 Å into a vacancy of Ta"], "structures, in r²SCAN": {"crystal": {"primitive vectors, Å": [[-1.6527, 1.6527, 1.6527], [1.6527, -1.6527, 1.6527], [1.6527, 1.6527, -1.6527]], "atoms, Å": ["Ta 0 0 0"], "supercell, in primitive vectors": [[4, 0, 0], [0, 4, 0], [0, 0, 4]]}, "the jump's two sites, Å": [[0.0, 0.0, 0.0], [1.6527, 1.6527, 1.6527]], "the atom and its nearest at the start, from its first site": ["Sn 0.046 0.045 0.044", "Ta 1.68 1.677 -1.757", "Ta -1.761 1.678 1.678", "Ta 1.682 -1.757 1.681", "Ta -1.678 -1.678 1.686", "Ta 1.688 -1.679 -1.68", "Ta -1.68 1.689 -1.681", "Ta -1.721 -1.725 -1.721", "Ta 0.08 3.243 0.079", "Ta 0.081 0.084 3.244", "Ta 3.248 0.079 0.078", "Ta -0.02 -0.021 -3.31", "Ta -0.02 -3.311 -0.019", "Ta -3.313 -0.021 -0.022", "Ta 0.047 3.253 3.252", "Ta 3.253 0.051 3.254", "Ta 3.256 3.255 0.045"], "the atom and its nearest at the top, from its first site": ["Sn 0.826 0.826 0.826", "Ta 1.654 1.652 -1.763", "Ta -0.001 0.001 3.415", "Ta -1.763 1.655 1.656", "Ta 1.658 -1.761 1.658", "Ta 3.416 -0.002 -0.003", "Ta -0.006 3.414 -0.005", "Ta -1.587 -1.587 1.586", "Ta -1.587 1.584 -1.587", "Ta 3.24 3.239 0.067", "Ta 3.24 0.069 3.24", "Ta 0.068 3.239 3.241", "Ta 1.584 -1.587 -1.588", "Ta -1.604 -1.605 -1.601", "Ta 3.257 3.258 3.254", "Ta 1.647 5.027 1.647", "Ta 0.006 -3.374 0.006", "Ta -3.377 0.005 0.005", "Ta 5.029 1.647 1.648", "Ta 1.648 1.648 5.031", "Ta 0.005 0.004 -3.378"]}, "run_times": ["r²SCAN relaxation of the perfect crystal (1 atoms): 8 s on 8 vCPUs (AMD EPYC).", "r²SCAN relaxations and nudged elastic band in the DFT code, in which at least one calculation stopped for want of memory (63 atoms): 3,422 s on 16 vCPUs (AMD EPYC).", "r²SCAN relaxations and nudged elastic band in the DFT code (63 atoms): 213 s on one H100.", "r²SCAN single points along a jump, with their models in local orbitals, in the DFT code (63 atoms): 1,611 s on 16 vCPUs (Intel Xeon).", "PBEsol stresses of the perfect crystal, for its volume, in the DFT code (1 atoms): 8 s on 8 vCPUs (AMD EPYC).", "PBEsol single points along a jump, with their models in local orbitals, in the DFT code (63 atoms): 607 s on 16 vCPUs (AMD EPYC 9R45).", "RPBE stresses of the perfect crystal, for its volume, in the DFT code (1 atoms): 8 s on 8 vCPUs (AMD EPYC).", "RPBE single points along a jump, with their models in local orbitals, in the DFT code (63 atoms): 1,191 s on 16 vCPUs (Intel Xeon).", "LAK stresses of the perfect crystal, for its volume, in the DFT code (1 atoms): 8 s on 8 vCPUs (AMD EPYC).", "LAK single points along a jump, with their models in local orbitals, in the DFT code (63 atoms): 1,081 s on 16 vCPUs (AMD EPYC).", "r²SCAN residual resistivity in the DFT code (63 atoms): 256 s on 16 vCPUs (Intel Xeon)."]}